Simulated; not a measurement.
{"formula": "C16H14N2O10", "space_group": "P-1", "property": "refractive index and optical absorption", "method": {"name": "r²SCAN+rVV10 by independent particles, moved to HSE06's gap, without excitons, local fields, phonons or spin–orbit coupling", "program": "dft", "known_error": "In our tests on three crystals of molecules or rare-gas atoms the refractive index was 6 to 9% too high, partly because their relaxed cells are denser than the measured ones."}, "notes": ["Local fields, which are strong in a molecule or a molecular ion, would lower the index most along its bonds, and can halve the birefringence, though they hardly changed a carbonate's.", "The onsets rest on HSE06's gap, which is too narrow in such crystals, and leave out excitons, which lower a real edge and so take back much of that error, or reverse it. In our two tests, that gap lay 0.3 and 0.4 eV above the measured edge of absorption.", "Coordinates of k are in the reciprocal axes of the conventional cell.", "The remaining notes are on the crystal's structure and ground state.", "In a crystal of molecules, the gap in r²SCAN+rVV10 was typically 35 to 45% narrower than by G₀W₀ in our tests."], "structure": {"cell": {"a": 6.423, "b": 7.865, "c": 8.392, "alpha": 91.57, "beta": 104.65, "gamma": 105.62}, "sites": [["C", "2i", 0.0296, 0.2143, 0.3523], ["C", "2i", 0.072, 0.7434, 0.3483], ["C", "2i", 0.1295, 0.362, 0.629], ["C", "2i", 0.1403, 0.7312, 0.1913], ["C", "2i", 0.1789, 0.34, 0.4787], ["C", "2i", 0.1722, 0.888, 0.6272], ["C", "2i", 0.224, 0.8653, 0.4772], ["C", "2i", 0.279, 0.498, 0.765], ["H", "2i", 0.0703, 0.1983, 0.2361], ["H", "2i", 0.1959, 0.1735, -0.0242], ["H", "2i", 0.2905, 0.9855, 0.725], ["H", "2i", 0.3333, 0.4216, 0.4592], ["H", "2i", 0.2846, 0.6049, 0.0794], ["H", "2i", 0.2988, 0.0327, 0.0557], ["H", "2i", 0.5298, 0.7071, 0.829], ["O", "2i", 0.0938, 0.8224, 0.0787], ["O", "2i", 0.2628, 0.6229, 0.192], ["O", "2i", 0.2425, 0.4968, 0.9021], ["O", "2i", 0.3415, 0.1528, 0.0241], ["O", "2i", 0.4426, 0.6148, 0.7284], ["N", "2i", 0.4228, 0.9571, 0.4393]], "relaxed_in": "r²SCAN+rVV10", "starting_structure": "a measured one from the Crystallography Open Database"}, "values": {"refractive_index_at_long_wavelengths": 1.8, "electronic_permittivity": 3.24, "refractive_index_at_589_nm": 1.88, "refractive_index_at_589_nm_by_polarisation": {"at 28° from b": 1.55, "at 15° from c": 1.87, "at 41° from a": 2.17}, "birefringence_at_long_wavelengths": 0.488, "birefringence_at_589_nm": 0.62, "abbe_number": 12, "onset_of_direct_absorption_at_1_per_μm_eV": 3.33, "onset_above_band_gap_eV": 0.02, "onset_of_direct_absorption_at_10_per_μm_eV": 3.66, "direct_absorption_at_589_nm_per_μm": 0, "efficiency_of_an_ideal_solar_cell_0.5_μm_thick_by_direct_absorption_percent": 1.7}, "ground_state": {"method": "r²SCAN+rVV10", "program": "dft", "energy_above_hull_meV_per_atom": 209, "magnetic_order": "none"}, "notes_on_the_results": {"notes": ["Every transition is moved up by 1.08 eV, which makes the least direct gap 3.33 eV, as in HSE06. The band gap in HSE06 is 3.31 eV, and without phonons nothing is absorbed between the two.", "The transition across r²SCAN+rVV10's least direct gap, at a point near k = (0.25, 0.19, −0.47), is weak: its Kane energy 2|p|²/m is 0.06 eV, as a mean over polarisations. The first transition at that point whose mean Kane energy is 1 eV or more lies 0.36 eV higher.", "Some polarisation reaches 1 per μm at 3.33 eV, and at 4.32 eV all of them do, a spread of 0.99 eV. The first polarisation lies at 23° from a and the last at 19° from b, 83° apart. In between, the strongest absorption falls back to 0.14 per μm, at 4.17 eV.", "Up to 10 eV, the mean ε₂, smoothed by 0.1 eV, has 6 peaks, of which the lowest in energy and the most prominent are 6.0 at 3.8 eV, 2.7 at 5.6 eV, 2.7 at 6.8 eV and 2.3 at 8.3 eV.", "The remaining notes are on the crystal's structure and ground state.", "Its volume ends 9% smaller than in the measured structure from which it began. The calculation leaves out thermal and zero-point expansion."]}, "run_times": {"this_property": ["HSE06 single point with band energies (42 atoms, 24 k-points, bands at 5 k-points): 51 s on 16 vCPUs (Intel Xeon).", "r²SCAN+rVV10 single point with independent-particle optics (42 atoms, 60 k-points, 172 bands, k·p interpolation between the k-points): 59 s on 16 vCPUs (Intel Xeon).", "r²SCAN+rVV10 single point with independent-particle optics (42 atoms, 60 k-points, 1 k-point for the optics, 54 empty bands): 37 s on 16 vCPUs (Intel Xeon).", "Together these used 39 vCPU-minutes."]}}